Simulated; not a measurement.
{"formula": "Y8Si11", "space_group": "Imm2", "property": "electric field gradients and quadrupole couplings", "method": {"name": "r²SCAN", "program": "dft", "known_error": "In our tests on 74 crystals, 83 quadrupole couplings of various elements lay typically 10% from the measured ones, and within 25% four times in five, though small ones can be far off."}, "notes": ["The gradients are for atoms at rest. Vzz is the tensor's principal value of largest size. A site's number counts its element's sites in the structure's order."], "caution": "Some of these results are doubtful; see the notes after them.", "structure": {"cell": {"a": 4.233, "b": 7.671, "c": 24.01}, "sites": [["Y", "2a", 0, 0, 0], ["Y", "2a", 0, 0, 0.2731], ["Y", "2b", 0, 0.5, 0.0046], ["Y", "2b", 0, 0.5, 0.2754], ["Y", "4d", 0, 0.2503, 0.8717], ["Y", "4d", 0, 0.2565, 0.1437], ["Si", "2a", 0, 0, 0.3973], ["Si", "2a", 0, 0, 0.5912], ["Si", "2a", 0, 0, 0.6893], ["Si", "2b", 0, 0.5, 0.3993], ["Si", "2b", 0, 0.5, 0.6805], ["Si", "4d", 0, 0.247, 0.4595], ["Si", "4d", 0, 0.256, 0.747], ["Si", "4d", 0, 0.2968, 0.5587]], "relaxed_in": "r²SCAN", "starting_structure": "a calculated one from the Open Quantum Materials Database"}, "values": {"sites": {"Y1": {"Vzz_1e21_V_per_m2": 0.74, "asymmetry": 0.88}, "Y2": {"Vzz_1e21_V_per_m2": -2.62, "asymmetry": 0.99}, "Y3": {"Vzz_1e21_V_per_m2": 1.06, "asymmetry": 0.69}, "Y4": {"Vzz_1e21_V_per_m2": -1.59, "asymmetry": 0.22}, "Y5": {"Vzz_1e21_V_per_m2": -2.03, "asymmetry": 0.06}, "Y6": {"Vzz_1e21_V_per_m2": 0.24, "asymmetry": 0.63}, "Si1": {"Vzz_1e21_V_per_m2": -2.92, "asymmetry": 0.29, "Vzz_axis": "along a"}, "Si2": {"Vzz_1e21_V_per_m2": -2.26, "asymmetry": 0.04, "Vzz_axis": "along a"}, "Si3": {"Vzz_1e21_V_per_m2": -2.28, "asymmetry": 0.02, "Vzz_axis": "along a"}, "Si4": {"Vzz_1e21_V_per_m2": -2.56, "asymmetry": 0.28, "Vzz_axis": "along a"}, "Si5": {"Vzz_1e21_V_per_m2": -3.54, "asymmetry": 0.36, "Vzz_axis": "along a"}, "Si6": {"Vzz_1e21_V_per_m2": -2.78, "asymmetry": 0.35, "Vzz_axis": "along a"}, "Si7": {"Vzz_1e21_V_per_m2": -2.67, "asymmetry": 0.46, "Vzz_axis": "along a"}, "Si8": {"Vzz_1e21_V_per_m2": -4.35, "asymmetry": 0.59, "Vzz_axis": "along a"}}}, "ground_state": {"method": "r²SCAN", "program": "dft", "energy_above_hull_meV_per_atom": 4, "magnetic_order": "none"}, "notes_on_the_results": {"notes": ["By Löwdin's projections, Si1's p orbital along the axis of Vzz holds 1.14 electrons, and the two across it 0.95 each on average; Si5's p orbital along the axis of Vzz holds 1.15 electrons, and the two across it 0.91 each on average; Si8's p orbital along the axis of Vzz holds 1.16 electrons, and the two across it 0.87 each on average. These counts move charge from anions to cations, so they compare only between sites with like neighbours, and to about 0.03 electron. In our tests such counts followed large changes of a gradient, but not always those of about 10%.", "At Y1, Y2, Y3, Y4, Y5 and Y6, a coarser mesh of k-points may change the gradient by up to a quarter, or by 0.04 × 10²¹ V/m² where it is small.", "Where the asymmetry is near 1, Vzz's sign and axis say little."]}, "run_times": {"this_property": ["r²SCAN single point with electric field gradients, 2 runs (19 atoms): 13 s (240 k-points) and 19 s (480 k-points) on 16 vCPUs (AMD EPYC).", "r²SCAN single point (19 atoms, 240 k-points): 21 s on 16 vCPUs (AMD EPYC).", "Together these used 14 vCPU-minutes."]}}